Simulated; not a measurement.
{"formula": "C10H10Cl4MnN2", "space_group": "C2/c", "property": "orbital make-up of the electronic states", "method": {"name": "r²SCAN+rVV10, with Löwdin's projections of the states", "program": "our DFT code", "known_error": "In our tests on 61 crystals, our DFT code and VASP agreed within 0.05 eV on a centre and 1 point on a share nine times in ten, but another choice of orbitals often changes a share by 10 to 60% of itself, and typically moves a centre by 0.1 eV, or by 0.3 for an early metal's d and 0.7 for a metal's p."}, "notes": ["Our DFT code projects the states on free atoms' orbitals, made orthogonal by Löwdin's method, and our own script averages over energy, so counts and shares are approximate.", "A shell's centre is the mean energy of the middle 80% of its filled states, over all its element's atoms, and its marks are the means around their 10% and 90% points. Its count includes its share of the bonds, so a formally empty shell has one too.", "Energies are from the valence-band top, and states are counted down to −12 eV. A shell may have gaps between its marks, so its centre is a mean and needn't be a level. Weight in a distant band can pull a mark far out, and the centre too.", "The shares of the highest filled and the lowest empty state are means over any states that are degenerate with them. Those within 0.3 eV can differ, since a flatter band nearby can outweigh that state.", "The rest of the states lies in shells that aren't named, such as most elements' outer s, or in no orbital, as between the atoms. Most metals' empty p shells aren't projected on, so their neighbours' counts and shares take in part of that weight.", "The remaining notes are on the crystal's structure and ground state.", "Without a U, the gap in r²SCAN+rVV10 of a compound with moments on an open d shell can be several times too narrow.", "r²SCAN+rVV10 can choose the wrong magnetic order, or give one to a crystal that really has none."], "caution": "Some of these results are doubtful; see the notes after them.", "structure": {"cell": {"a": 15.368, "b": 12.605, "c": 6.797, "beta": 114.12}, "sites": [["N", "8f", 0.2316, 0.0842, 0.1419], ["H", "8f", 0.0501, 0.2485, 0.9069], ["H", "8f", 0.0754, 0.0899, 0.3258], ["H", "8f", 0.2165, 0.2437, 0.1862], ["H", "8f", 0.1994, 0.4132, 0.7415], ["H", "8f", 0.2422, 0.0769, 0.6005], ["Mn", "4e", 0, 0.419, 0.25], ["C", "8f", 0.0487, 0.0801, 0.835], ["C", "8f", 0.0891, 0.1747, 0.9395], ["C", "8f", 0.1028, 0.0132, 0.3958], ["C", "8f", 0.1812, 0.1744, 0.0949], ["C", "8f", 0.1952, 0.0088, 0.5488], ["Cl", "8f", 0.0998, 0.4394, 0.0233], ["Cl", "8f", 0.1115, 0.2831, 0.4825]], "relaxed_in": "r²SCAN+rVV10", "starting_structure": "a measured one from the Crystallography Open Database"}, "values": {"filled_shells": {"N 2p": {"electrons_per_atom": 2.9, "centre_eV": -7.79, "lower_mark_eV": -10.8, "upper_mark_eV": -4.1}, "H 1s": {"electrons_per_atom": 0.6, "centre_eV": -7.51, "lower_mark_eV": -10.8, "upper_mark_eV": -5.2}, "Mn 3d": {"electrons_per_atom": 5.2, "centre_eV": -1.9, "lower_mark_eV": -3.6, "upper_mark_eV": -0.1}, "C 2p": {"electrons_per_atom": 2.5, "centre_eV": -6.36, "lower_mark_eV": -9.9, "upper_mark_eV": -3.1}, "Cl 3p": {"electrons_per_atom": 5.7, "centre_eV": -2.41, "lower_mark_eV": -3.8, "upper_mark_eV": -1.3}}, "shares_within_0.3_eV_of_the_valence_band_top_percent": {"Mn 3d": 50, "Cl 3p": 47, "C 2p": 1, "the rest": 2}, "shares_within_0.3_eV_of_the_conduction_band_bottom_percent": {"C 2p": 72, "N 2p": 23, "Cl 3p": 1, "the rest": 3}, "shares_of_the_highest_filled_state_percent": {"Mn 3d": 49, "Cl 3p": 47, "C 2p": 1, "the rest": 2}, "shares_of_the_lowest_empty_state_percent": {"C 2p": 73, "N 2p": 23, "Cl 3p": 1, "the rest": 3}}, "ground_state": {"method": "r²SCAN+rVV10", "program": "our DFT code", "energy_above_hull_meV_per_atom": 181, "magnetic_order": "antiferromagnetic", "kind_of_order_is_decided_in_this_method": false}, "notes_on_the_results": {"notes": ["What a shell has below the lowest energy that is counted, as in the 2s bands of N, O and F, is left out, so its count can be short. That limit may run through a band here, so the marks and centres of N 2p and H 1s may depend on it.", "The remaining notes are on the crystal's structure and ground state.", "The magnetic order is undecided, since the lowest states are too close to rank with confidence.", "The gap depends on the order: in r²SCAN+rVV10 and on the same k-points, another state, with a net moment of 5.0 μB per formula unit, has a gap that is 0.06 eV narrower."]}, "run_times": {"this_property": ["Our DFT code, r²SCAN+rVV10 single point with density of states (54 atoms, 45 k-points, 324-point k-mesh for the density of states, spin-polarised): 6.1 min on 16 vCPUs (AMD EPYC)."]}}